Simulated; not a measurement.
{"formula": "(NH4)2SnCl6", "space_group": "Fm-3m", "property": "band gap under pressure", "method": {"name": "r²SCAN+rVV10, from cells of slightly less and more volume with the shape and atoms relaxed, at 0 K", "program": "dft", "known_error": "In our tests of r²SCAN on nine mostly stiff crystals without moments, the gap's dE/d ln V was on average 1.0 eV from the measured one and its dE/dP 7 meV per GPa, though a soft crystal's error per GPa can be many times that."}, "notes": ["Its molecules, chains or layers are only weakly bound to one another, so the modulus, and any slope per GPa, is rough.", "The slopes leave out spin–orbit coupling, which can change them.", "The remaining notes are on the crystal's structure and ground state.", "In a crystal of molecules, the gap in r²SCAN+rVV10 was typically 35 to 45% narrower than by G₀W₀ in our tests."], "caution": "The crystal's structure or ground state is in some doubt; see the notes after the results.", "structure": {"cell": {"a": 9.921}, "sites": [["N", "8c", 0.25, 0.25, 0.25], ["H", "32f", 0.3097, 0.3097, 0.3097], ["Sn", "4a", 0, 0, 0], ["Cl", "24e", 0.2462, 0, 0]], "relaxed_in": "r²SCAN+rVV10", "starting_structure": "a measured one from the Crystallography Open Database"}, "values": {"gap_slope_with_pressure_meV_per_GPa": -58.2, "gap_slope_with_log_volume_eV": 1.28, "least_direct_gap_slope_with_log_volume_eV": 1.28, "hydrostatic_bulk_modulus_GPa": 21.9}, "measured": ["Measured: bulk modulus 13.6 GPa (single crystal, 292 K, from single-crystal elastic constants)."], "ground_state": {"method": "r²SCAN+rVV10", "program": "dft", "energy_above_hull_meV_per_atom": 0, "band_gap_eV": 2.78, "band_gap_with_spin_orbit_eV": 2.77, "magnetic_order": "none"}, "notes_on_the_results": {"notes": ["With 2% less and more volume (steps of 0.02 in ln V), and the shape and atoms relaxed, the pressure changes by +0.47 and −0.41 GPa, which is a bulk modulus of 21.9 GPa.", "The r²SCAN+rVV10 gap changes by −25 meV when squeezed and by +26 meV when stretched, so dE/d ln V is 1.28 eV and dE/dP is −58.2 meV per GPa.", "The gap stays direct, so the least direct gap has nearly the same slope.", "The remaining notes are on the crystal's structure and ground state.", "Learned potentials relaxed some other structures of this formula and put them higher, and DFT didn't calculate them, so one may still be lower."]}, "run_times": {"this_property": ["r²SCAN+rVV10 relaxation in a fixed cell, 3 runs (17 atoms, 6×6×6 k-mesh): from 6 s (1 step) to 6 s (3 steps) on 16 vCPUs (AMD EPYC), summing to 18 s.", "r²SCAN+rVV10 single point with band energies, 3 runs (17 atoms, 4×4×4 k-mesh): from 6 s (bands at 8 k-points) to 8 s (bands at 22 k-points) on 4 vCPUs (AMD EPYC), summing to 20 s.", "Together these used 6.1 vCPU-minutes."]}}